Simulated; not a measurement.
{"formula": "La4GeS3", "space_group": "R-3m", "property": "band gap", "method": {"name": "HSE06, without phonons or spin–orbit coupling", "program": "dft", "known_error": "In our tests HSE06 closed several narrow gaps, of up to 0.3 eV, and an optical one of 0.75 eV. A zero can also be false where the real crystal has a lower symmetry."}, "notes": ["The calculation keeps the crystal's symmetry, so it could miss a gap that needs orbitals or charges to order, or atoms to pair."], "values": {"band_gap_eV": 0.0}, "structure": {"cell": {"a": 4.246, "c": 41.129}, "sites": [["La", "6c", 0, 0, 0.1271], ["La", "6c", 0, 0, 0.3757], ["Ge", "3a", 0, 0, 0], ["S", "3b", 0, 0, 0.5], ["S", "6c", 0, 0, 0.247]], "relaxed_in": "r²SCAN+rVV10", "starting_structure": "a guess, made by putting other elements into another crystal's structure, and relaxing or resizing it with learned potentials"}, "ground_state": {"method": "r²SCAN+rVV10", "program": "dft", "energy_above_hull_meV_per_atom": 54, "band_gap_eV": 0.0, "magnetic_order": "none"}, "notes_on_the_results": {"notes": ["The remaining notes are on the crystal's structure and ground state.", "The crystal lies 54 meV per atom above another structure of this formula, one built by analogy with a form of Ce₄GeS₃, in space group I4/mmm."]}, "run_times": {"this_property": ["HSE06 single point with band energies (8 atoms, 100 k-points, bands at 11 k-points): 24 s on 16 vCPUs (AMD EPYC)."]}}